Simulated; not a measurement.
{"material": "amorphous SiO₂/largely crystalline HfO₂ with an oxide layer of 75% Al and 25% Li", "family": "dipole layers between amorphous silica and largely crystalline hafnia", "design": {"dopant": "Al", "codopant": "Li", "share": 25}, "added_cations_1e14_per_cm2": {"Al": 5.44, "Li": 1.81}, "method": "Learned potentials made this structure. NEP89 quenched the two films, and PET-MAD relaxed them, and then, with every mass set to 25 u, melted the middle of the stack at 5000 K, held it at 3200 K for 4.5 ps, cooled it to 1400 K in 9 ps and then to 100 K, and relaxed it. r²SCAN at 500 eV (PAW, Γ point, dipole correction) then relaxed it for up to 12 steps, towards 0.12 eV/Å. Atoms tagged 0 stayed where the potentials put them, and those tagged 2 moved as one body. The undoped stacks' and crystalline oxides' values were calculated beforehand in the DFT code, with the same PAW files. A threshold shift is the vacuum step of a blank, which is the same stack with a layer of HfO₂, less this stack's.", "check_against_measurements": "This method missed its check: for six elements, differences between mean shifts were 0.32 V off, where 0.25 was allowed and predicting no change gives 0.44. That supports a large change's direction, and not its size. The other quantities are unchecked. Measured with Al alone, in other stacks: +40 mV for each 10¹⁴/cm² (Suarez-Segovia et al., IEEE Electron Device Letters), and +0.12 V for 0.56 nm of its oxide (Zheng et al., IEEE Transactions on Electron Devices, 2022). No measured shift was compared for Li.", "limits": "There is no silicon channel, gate metal or fixed charge, and the layer was put at the interface by hand. The potentials have no explicit long-range electrostatics. PET-MAD's energies favour large dipoles more than r²SCAN's do, so it probably exaggerates differences between layers. The slab's free faces can set its gap. The melt's height is fixed by an assumed volume for each oxide, which the added thickness mostly repeats.", "note": "This is one small glass. Its step scatters from glass to glass by 0.6 to 1.2 V, depending on the layer, so only the mean of many is a prediction. A state's shares are as the DFT code divides it among the atoms, and another division would give other shares.", "zero_of_the_shifts": "The blank only adds HfO₂ to HfO₂, which should shift nothing, yet its vacuum step lies 0.26 ± 0.05 V from that of the stack with no layer, for an unknown cause. So the zero of these shifts is unsure by about that much, and those from the blank were mostly more negative than the measured ones.", "threshold_shift_of_all_cells_V": {"mean": -0.305, "standard_error": 0.081, "cells": 128, "mean_from_the_stack_with_no_layer": -0.041}, "r2SCAN": {"vacuum_step_hafnia_less_silica_eV": -2.075, "slab_gap_eV": 3.573, "highest_filled_state_shares": {"Si": 0.05, "O": 0.92, "Hf": 0.0, "Al": 0.0, "Li": 0.02}, "lowest_empty_state_shares": {"Si": 0.0, "O": 0.4, "Hf": 0.6, "Al": 0.0, "Li": 0.0}, "threshold_shift_V": -0.23, "largest_force_left_eV_per_angstrom": 0.076, "dopants": {"Al": {"effective_coordination_number": 4.22, "oxygen_bond_angstrom": 1.783, "share_of_its_oxygens_on_Si": 0.5, "share_of_its_oxygens_on_Hf": 0.59}, "Li": {"effective_coordination_number": 2.61, "oxygen_bond_angstrom": 1.947, "share_of_its_oxygens_on_Si": 0.5, "share_of_its_oxygens_on_Hf": 0.5}}, "Si_O_Si_bridges": 40, "oxygens_on_one_Si": 16, "O_O_bonds": 0}, "structure_from_the_learned_potentials": {"cell_angstrom": [10.5, 10.5, 28.0], "elements": "Si O Si Si Si O O Si O O Si O O O O O Si O Si O O O O Si O Si Si O O O O Si O O O Si Si Si O O O Si Si Si Si O Si O O O O O O Si O O Si O O O O O O O O O Si O O Si O O Hf Hf O O O O Hf O Hf O O O O O O O Hf O O O O Hf Hf O O O Hf Hf O O Hf Hf O O O Hf O O O O O O O Hf Hf O Hf O O O O O O O O Hf O Hf O Hf Hf O O Hf O Hf O Hf O Hf Hf O Al O Al O O Al Li Al Li O O Al O O Al O O O", "tags": "000101000001100001110101011000110100001110110110101011000011010011101011212221211122111211212222122122212211221122212211112211121211211221221111111111111111111111", "positions_angstrom": [[4.517, 4.554, 6.077], [3.075, 4.313, 6.77], [4.161, 9.939, 6.094], [8.025, 7.317, 12.333], [8.043, 7.101, 6.16], [4.123, 0.854, 10.143], [4.951, 3.144, 5.42], [3.866, 0.668, 8.575], [1.1, 3.578, 8.437], [8.564, 9.489, 8.526], [5.426, 1.963, 6.437], [0.092, 9.587, 10.255], [7.97, 10.242, 10.924], [9.339, 2.092, 8.165], [1.422, 2.11, 6.33], [8.844, 5.83, 5.563], [1.598, 0.598, 6.91], [4.877, 9.28, 12.118], [3.164, 1.611, 11.234], [8.734, 7.854, 10.934], [9.036, 8.365, 6.222], [1.465, 5.494, 10.894], [6.899, 2.22, 7.003], [8.863, 5.011, 14.092], [2.257, 0.732, 8.389], [5.538, 5.83, 11.057], [8.982, 9.262, 10.13], [7.51, 6.721, 7.657], [4.508, 1.939, 7.791], [8.569, 0.456, 6.268], [1.938, 0.614, 11.576], [1.212, 9.668, 11.439], [5.689, 4.797, 7.184], [0.065, 8.658, 15.593], [2.621, 10.382, 5.875], [6.006, 6.187, 7.956], [9.541, 4.578, 6.279], [8.461, 1.982, 6.784], [4.248, 6.848, 11.065], [5.87, 5.834, 9.486], [2.423, 8.56, 11.22], [9.264, 9.726, 7.058], [1.846, 4.215, 11.681], [1.046, 7.444, 16.054], [1.624, 3.633, 6.884], [2.603, 3.054, 10.784], [7.806, 0.965, 11.94], [5.227, 0.574, 5.622], [6.791, 6.394, 11.86], [0.638, 4.596, 6.019], [0.664, 3.366, 12.445], [5.017, 7.252, 7.235], [0.142, 0.593, 15.361], [3.809, 8.102, 12.031], [9.304, 4.631, 7.912], [4.519, 5.859, 5.086], [5.155, 7.275, 5.609], [0.322, 10.137, 7.103], [9.002, 6.419, 13.285], [6.906, 2.111, 11.291], [6.736, 7.377, 5.225], [7.646, 4.92, 15.186], [4.384, 8.617, 5.188], [4.37, 9.854, 7.734], [0.329, 6.517, 17.185], [9.626, 3.484, 10.358], [9.669, 3.097, 11.946], [8.979, 3.137, 5.762], [0.476, 9.357, 12.819], [10.008, 3.449, 8.797], [2.752, 4.576, 13.055], [8.631, 3.919, 12.892], [3.689, 2.985, 21.394], [2.064, 6.646, 18.747], [8.932, 1.574, 20.909], [3.691, 1.612, 22.868], [1.942, 4.103, 21.092], [3.327, 1.901, 15.429], [0.19, 2.988, 21.389], [7.188, 2.944, 19.211], [5.617, 1.797, 18.712], [3.633, 7.477, 13.493], [5.437, 1.574, 20.908], [3.687, 6.872, 22.839], [5.238, 9.934, 14.927], [0.276, 7.97, 19.265], [7.184, 0.374, 18.934], [1.944, 9.359, 21.08], [5.182, 6.865, 18.783], [3.897, 5.036, 15.258], [7.189, 4.433, 22.912], [0.114, 2.591, 19.335], [3.686, 4.43, 22.914], [0.192, 8.243, 21.36], [5.437, 5.581, 22.478], [8.938, 4.1, 21.097], [5.233, 8.25, 17.217], [3.695, 9.669, 22.898], [8.942, 0.318, 22.486], [6.223, 1.159, 15.321], [5.437, 4.1, 21.102], [0.191, 4.433, 22.907], [7.192, 8.239, 21.364], [1.962, 2.623, 18.594], [0.188, 6.872, 22.832], [5.435, 6.828, 20.886], [3.862, 2.706, 19.203], [9.055, 7.132, 18.613], [5.446, 9.357, 21.083], [1.941, 6.832, 20.882], [1.441, 4.606, 18.386], [6.072, 2.623, 16.819], [7.186, 1.615, 22.87], [0.193, 9.67, 22.898], [0.191, 1.614, 22.859], [8.917, 1.624, 18.754], [3.693, 8.24, 21.362], [7.186, 6.873, 22.841], [7.318, 4.241, 17.002], [3.529, 8.117, 19.297], [8.957, 2.882, 17.132], [2.413, 0.472, 17.582], [8.933, 6.829, 20.883], [7.196, 9.67, 22.903], [6.324, 5.604, 17.877], [3.709, 5.623, 18.691], [1.234, 2.698, 16.738], [1.941, 5.581, 22.471], [8.915, 5.241, 18.015], [7.186, 2.986, 21.395], [9.969, 0.135, 18.01], [6.87, 9.389, 17.632], [8.939, 5.58, 22.473], [2.424, 10.009, 15.072], [7.166, 7.985, 19.198], [5.444, 0.318, 22.487], [1.945, 1.576, 20.907], [10.459, 4.324, 16.92], [8.942, 9.358, 21.081], [1.945, 0.318, 22.484], [5.237, 0.33, 17.273], [3.719, 9.585, 16.531], [3.89, 3.351, 14.323], [10.162, 4.665, 15.014], [9.527, 10.005, 16.409], [9.297, 1.535, 12.214], [6.048, 9.465, 13.368], [7.802, 0.152, 16.144], [5.841, 2.816, 14.082], [5.722, 2.857, 12.241], [1.155, 9.84, 18.69], [0.825, 9.761, 14.406], [2.36, 6.804, 10.218], [2.318, 7.991, 16.987], [8.614, 8.472, 17.165], [1.78, 1.158, 15.982], [7.002, 0.522, 13.342], [7.404, 8.427, 13.305], [2.971, 6.028, 14.151], [5.211, 4.402, 11.685], [4.135, 1.997, 12.492], [1.502, 6.631, 14.803]]}, "structure_after_r2SCAN": {"cell_angstrom": [10.5, 10.5, 28.0], "elements": "Si O Si Si Si O O Si O O Si O O O O O Si O Si O O O O Si O Si Si O O O O Si O O O Si Si Si O O O Si Si Si Si O Si O O O O O O Si O O Si O O O O O O O O O Si O O Si O O Hf Hf O O O O Hf O Hf O O O O O O O Hf O O O O Hf Hf O O O Hf Hf O O Hf Hf O O O Hf O O O O O O O Hf Hf O Hf O O O O O O O O Hf O Hf O Hf Hf O O Hf O Hf O Hf O Hf Hf O Al O Al O O Al Li Al Li O O Al O O Al O O O", "tags": "000101000001100001110101011000110100001110110110101011000011010011101011212221211122111211212222122122212211221122212211112211121211211221221111111111111111111111", "positions_angstrom": [[4.517, 4.554, 6.077], [3.075, 4.313, 6.77], [4.161, 9.939, 6.094], [8.003, 7.633, 12.326], [8.043, 7.101, 6.16], [4.125, 0.982, 10.123], [4.951, 3.144, 5.42], [3.866, 0.668, 8.575], [1.1, 3.578, 8.437], [8.564, 9.489, 8.526], [5.426, 1.963, 6.437], [0.1, 9.878, 10.189], [8.019, 10.557, 10.824], [9.339, 2.092, 8.165], [1.422, 2.11, 6.33], [8.844, 5.83, 5.563], [1.598, 0.598, 6.91], [4.939, 9.562, 11.96], [3.219, 1.848, 11.173], [8.762, 8.14, 10.964], [9.036, 8.365, 6.222], [1.454, 5.698, 10.695], [6.899, 2.22, 7.003], [8.914, 5.338, 14.018], [2.257, 0.732, 8.389], [5.537, 6.081, 11.047], [9.005, 9.494, 10.108], [7.51, 6.721, 7.657], [4.508, 1.939, 7.791], [8.569, 0.456, 6.268], [1.95, 0.905, 11.538], [1.248, 9.948, 11.339], [5.689, 4.797, 7.184], [0.101, 9.136, 15.472], [2.621, 10.382, 5.875], [6.006, 6.187, 7.956], [9.541, 4.578, 6.279], [8.461, 1.982, 6.784], [4.263, 7.117, 10.95], [5.87, 5.858, 9.497], [2.468, 8.869, 11.031], [9.264, 9.726, 7.058], [1.872, 4.475, 11.549], [1.038, 7.885, 15.905], [1.624, 3.633, 6.884], [2.696, 3.307, 10.718], [7.834, 1.262, 11.855], [5.227, 0.574, 5.622], [6.771, 6.722, 11.818], [0.638, 4.596, 6.019], [0.739, 3.596, 12.365], [5.017, 7.252, 7.235], [0.174, 1.06, 15.168], [3.841, 8.416, 11.864], [9.304, 4.631, 7.912], [4.519, 5.859, 5.086], [5.155, 7.275, 5.609], [0.322, 10.137, 7.103], [9.007, 6.757, 13.248], [6.996, 2.443, 11.175], [6.736, 7.377, 5.225], [7.696, 5.266, 15.101], [4.384, 8.617, 5.188], [4.37, 9.854, 7.734], [0.32, 6.975, 17.044], [9.636, 3.563, 10.343], [9.724, 3.322, 11.944], [8.979, 3.137, 5.762], [0.556, 9.59, 12.73], [10.008, 3.449, 8.797], [2.724, 4.967, 12.915], [8.716, 4.234, 12.828], [3.701, 3.512, 21.216], [2.088, 7.105, 18.587], [8.945, 2.101, 20.731], [3.704, 2.14, 22.691], [1.954, 4.63, 20.914], [3.358, 2.416, 15.233], [0.203, 3.516, 21.212], [7.192, 3.452, 19.03], [5.621, 2.269, 18.54], [3.594, 7.859, 13.337], [5.45, 2.102, 20.73], [3.699, 7.4, 22.662], [5.213, 10.327, 14.807], [0.278, 8.465, 19.087], [7.2, 0.877, 18.763], [1.956, 9.887, 20.902], [5.213, 7.368, 18.612], [3.921, 5.504, 15.086], [7.202, 4.961, 22.735], [0.122, 3.125, 19.153], [3.698, 4.958, 22.736], [0.205, 8.77, 21.182], [5.45, 6.108, 22.3], [8.95, 4.627, 20.92], [5.274, 8.723, 17.052], [3.708, 10.196, 22.72], [8.955, 0.846, 22.308], [6.191, 1.578, 15.19], [5.45, 4.628, 20.924], [0.204, 4.96, 22.729], [7.205, 8.767, 21.187], [1.988, 3.041, 18.427], [0.201, 7.4, 22.654], [5.447, 7.355, 20.708], [3.878, 3.194, 19.035], [9.062, 7.6, 18.449], [5.459, 9.885, 20.905], [1.954, 7.36, 20.704], [1.52, 5.073, 18.203], [6.07, 3.082, 16.676], [7.199, 2.142, 22.692], [0.206, 10.198, 22.72], [0.204, 2.141, 22.682], [8.939, 2.106, 18.59], [3.706, 8.768, 21.184], [7.199, 7.4, 22.663], [7.334, 4.679, 16.937], [3.541, 8.64, 19.105], [8.97, 3.336, 16.984], [2.439, 0.957, 17.426], [8.946, 7.356, 20.705], [7.208, 10.197, 22.726], [6.428, 6.165, 17.732], [3.756, 6.119, 18.573], [1.245, 3.136, 16.587], [1.953, 6.108, 22.293], [8.954, 5.684, 17.924], [7.199, 3.514, 21.217], [9.99, 0.629, 17.833], [6.902, 9.869, 17.468], [8.952, 6.108, 22.295], [2.457, 10.493, 14.936], [7.19, 8.513, 19.044], [5.457, 0.846, 22.309], [1.958, 2.104, 20.729], [10.488, 4.766, 16.818], [8.954, 9.885, 20.903], [1.957, 0.846, 22.306], [5.233, 0.788, 17.126], [3.732, 10.019, 16.404], [3.996, 3.845, 14.131], [10.238, 5.04, 14.903], [9.546, 10.497, 16.23], [9.31, 1.784, 12.283], [6.021, 9.801, 13.277], [7.819, 0.631, 15.979], [5.929, 3.19, 13.958], [5.783, 3.117, 12.14], [1.14, 10.269, 18.459], [0.872, 10.209, 14.257], [2.351, 7.056, 10.077], [2.329, 8.421, 16.816], [8.641, 8.954, 17.006], [1.826, 1.637, 15.795], [6.952, 0.853, 13.208], [7.378, 8.755, 13.279], [2.908, 6.427, 13.993], [5.197, 4.706, 11.802], [4.222, 2.239, 12.398], [1.466, 7.051, 14.662]]}, "run_times": ["melt and quench of 2 cells with the learned potential PET-MAD, 64 runs (162 atoms): 2,732 to 5,122 s each on 4 vCPUs (AMD EPYC, Intel Xeon).", "r²SCAN relaxation, 128 runs (162 atoms): 128 to 1,038 s each on 16 vCPUs (AMD EPYC, Intel Xeon).", "HSE06 single point, 4 runs (162 atoms): 562 to 957 s each on 16 vCPUs (AMD EPYC, Intel Xeon)."]}